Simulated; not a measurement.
{"formula": "Y2BiIrO8", "space_group": "Cmmm", "property": "magnetic ground state among collinear orders", "method": {"name": "r²SCAN", "program": "dft", "known_error": "On insulators without a U in our tests, it told rightly whether a magnet has a net moment or is an antiferromagnet in 124 of 135, missed measured ordered moments by 0.4 μB on average, and gave an order to 9 of 22 that really have none. Its competing phases and elements may have used one too. Put on one zero, their energies agreed within 0.13 meV per atom in nine of ten, but about one magnetic run in fifty ended in another state."}, "notes": ["The moments are spins alone, and a site's is that within a sphere whose radius is about 0.4 of its atom's shortest bond. That holds only a third to three quarters of a 4d or 5d ion's spin.", "A label such as O2 counts that element's sites, in the structure's order.", "The values with spin–orbit coupling rest on a further run, with no atom moved and the spins started along c. All the others leave it out.", "The magnetic orders were compared without spin–orbit coupling, which is strong on Ir, and can change which is lowest."], "caution": "Some of these results are doubtful; see the notes after them.", "values": {"magnetic_order": "antiferromagnetic", "kind_of_order_is_decided_in_this_method": true, "net_moment_μB_per_formula_unit": 0.0, "site_moments_μB": {"Ir": [0.81, -0.81], "O2": [0.22, -0.22], "O3": [0.05, -0.05]}, "with_spin_orbit": {"sizes_of_spin_moments_μB": {"Ir": 0.76, "O": {"from": 0.01, "to": 0.21}}}, "without_it_on_the_same_k_points": {"sizes_of_spin_moments_μB": {"Ir": 0.81, "O": {"from": 0.0, "to": 0.22}}}, "list_of_orders": [{"order": "the ground state's order (spins opposed in all of the Ir–Ir pairs at 4.97 Å and all at 6.65 Å)", "energy_meV_per_magnetic_atom": -17.9}, {"order": "spins opposed in all of the Ir–Ir pairs at 4.97 Å and none at 6.65 Å", "energy_meV_per_magnetic_atom": -15.1}, {"order": "spins opposed in half of the Ir–Ir pairs at 4.97 Å and all at 6.65 Å", "energy_meV_per_magnetic_atom": -11.7}, {"order": "spins opposed in half of the Ir–Ir pairs at 4.97 Å and none at 6.65 Å", "energy_meV_per_magnetic_atom": -9.9}, {"order": "parallel spins", "energy_meV_per_magnetic_atom": 0}]}, "structure": {"cell": {"a": 6.93, "b": 7.125, "c": 6.652}, "sites": [["Y", "4k", 0, 0, 0.2552], ["Bi", "2b", 0.5, 0, 0], ["Ir", "2c", 0.5, 0, 0.5], ["O", "4g", 0.1991, 0, 0], ["O", "4h", 0.2258, 0, 0.5], ["O", "8n", 0, 0.3209, 0.2705]], "relaxed_in": "r²SCAN", "starting_structure": "a calculated one from the Alexandria database"}, "ground_state": {"method": "r²SCAN", "program": "dft", "energy_above_hull_meV_per_atom": 39}, "notes_on_the_results": {"notes": ["By their coarse meshes of k-points, the list's energies can be several meV off.", "Spins are opposed in all of the Ir–Ir pairs at 4.97 Å and in all at 6.65 Å.", "This is the lowest state found from seven collinear starts. The list's distances and energies, per Ir, are from rougher runs with fewer k-points, on the structure relaxed from parallel spins. With the full k-points, and relaxed only where that promised a gain, this state lies 17.9 meV per Ir below parallel spins. Relaxing this order promised next to no gain, so its structure is the one to which the parallel start relaxed. The list leaves out further states, from −3.4 up.", "Without a U, the gap in r²SCAN of a compound with moments on an open d shell can be several times too narrow."]}}